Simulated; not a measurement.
{"formula": "La2CuS4", "space_group": "P2_1/c", "property": "Bader charges", "method": {"name": "r²SCAN, with Bader's analysis of the density", "program": "our DFT code", "known_error": "In our tests on over 100 crystals, our DFT code's and VASP's mean charges of an element differed by 0.01 e in the median, and by about 0.3 e at most, in perchlorates, where our DFT code's match a calculation with all the electrons."}, "notes": ["Sites are numbered by element in the order of the structure's list, and are given only where an element's atoms differ by 0.05 e or more.", "A Bader charge is not an oxidation state: in a salt it's usually smaller, and in an alloy it also counts how the atoms share the space.", "Our own script averages the atoms' charges, and gives any maximum of the density on a bond between two like atoms of a non-metal or metalloid to those atoms.", "The remaining notes are on the crystal's structure and ground state.", "r²SCAN puts Cu's and Ag's filled d levels too high, so such a compound's gap is typically 0.6 to 1.1 eV too narrow, and can close."], "caution": "The crystal's structure or ground state is in some doubt; see the notes after the results.", "structure": {"cell": {"a": 7.76, "b": 7.584, "c": 10.919, "beta": 104.66}, "sites": [["La", "4e", 0.0295, 0.1251, 0.3249], ["La", "4e", 0.4404, 0.2021, 0.139], ["Cu", "4e", 0.1776, 0.6163, 0.4959], ["S", "4e", 0.0539, 0.2123, 0.5867], ["S", "4e", 0.2527, 0.605, 0.707], ["S", "4e", 0.2903, 0.0675, 0.875], ["S", "4e", 0.3897, 0.5548, 0.0259]], "relaxed_in": "r²SCAN", "starting_structure": "a measured one from the Crystallography Open Database"}, "values": {"mean_charges_e": {"La": 1.91, "Cu": 0.45, "S": -1.07}, "charges_of_unlike_sites_e": {"S1": -1.18, "S2": -1.2, "S3": -1.22, "S4": -0.68}, "mean_basin_volumes_Å3": {"La": 20.7, "Cu": 13.5, "S": 25.1}}, "ground_state": {"method": "r²SCAN", "program": "our DFT code", "energy_above_hull_meV_per_atom": 1, "magnetic_order": "none"}, "notes_on_the_results": {"notes": ["The remaining notes are on the crystal's structure and ground state.", "Learned potentials relaxed some other structures of this formula and put them higher, and DFT didn't calculate them, so one may still be lower."]}, "run_times": {"this_property": ["Our DFT code, r²SCAN single point with Bader charges (28 atoms, 72 k-points): 26 s on 16 vCPUs (AMD EPYC)."]}}